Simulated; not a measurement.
{"formula": "La6Rh2PtN", "space_group": "R3", "property": "Bader charges", "method": {"name": "r²SCAN, with Bader's analysis of the density", "program": "our DFT code", "known_error": "In our tests on over 100 crystals, our DFT code's and VASP's mean charges of an element differed by 0.01 e in the median, and by about 0.3 e at most, in perchlorates, where our DFT code's match a calculation with all the electrons."}, "notes": ["Sites are numbered by element in the order of the structure's list, and are given only where an element's atoms differ by 0.05 e or more.", "A Bader charge is not an oxidation state: in a salt it's usually smaller, and in an alloy it also counts how the atoms share the space.", "Our own script averages the atoms' charges, and gives any maximum of the density on a bond between two like atoms of a non-metal or metalloid to those atoms.", "Electrons between the atoms, as in an electride, count as an atom's unless the density has a maximum there.", "The values leave out spin–orbit coupling."], "values": {"mean_charges_e": {"La": 1.23, "Rh": -1.86, "Pt": -1.81, "N": -1.83}, "charges_of_unlike_sites_e": {"La1": 1.29, "La2": 1.17}, "mean_basin_volumes_Å3": {"La": 27.3, "Rh": 33.0, "Pt": 34.5, "N": 17.1}}, "structure": {"cell": {"a": 7.05, "c": 19.639}, "sites": [["La", "9b", 0.0042, 0.7031, 0], ["La", "9b", 0.0137, 0.3136, 0.1601], ["Rh", "3a", 0, 0, 0.4125], ["Rh", "3a", 0, 0, 0.8983], ["Pt", "3a", 0, 0, 0.587], ["N", "3a", 0, 0, 0.0861]], "relaxed_in": "r²SCAN", "starting_structure": "a calculated one from the Alexandria database"}, "ground_state": {"method": "r²SCAN", "program": "our DFT code", "energy_above_hull_meV_per_atom": 96, "magnetic_order": "none"}, "run_times": {"this_property": ["Our DFT code, r²SCAN single point with Bader charges (10 atoms, 7×7×7 k-mesh): 19 s on 16 vCPUs (AMD EPYC)."]}}